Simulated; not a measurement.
{"formula": "Mg6Zn5Sn", "space_group": "Immm", "property": "barrier to an atom's migration", "of": {"atom": "Mg", "mechanism": "interstitial", "path": "the easiest"}, "method": {"name": "a search for hops in the learned potential PET-MAD, which gave no path to be calculated in r²SCAN", "program": "UPET 0.3.1 and ASE 3.30", "known_error": "For self-interstitials in our tests, plain r²SCAN was within 0.06 eV of the measured barrier in four pure metals, and 0.8 eV above it in platinum."}, "notes": ["Within one search, any second potential only recalculates the energies, with no atom moved, and its figures aren't given here.", "The values leave out spin–orbit coupling."], "structure": {"cell": {"a": 4.215, "b": 8.164, "c": 12.838}, "sites": [["Mg", "4g", 0, 0.2275, 0], ["Mg", "8l", 0, 0.2608, 0.3313], ["Zn", "2b", 0, 0.5, 0.5], ["Zn", "4i", 0, 0, 0.1733], ["Zn", "4j", 0.5, 0, 0.3307], ["Sn", "2c", 0.5, 0.5, 0]], "relaxed_in": "r²SCAN", "starting_structure": "a calculated one from the Alexandria database"}, "values": {"barrier_eV": null}, "ground_state": {"method": "r²SCAN", "program": "dft", "energy_above_hull_meV_per_atom": 118, "magnetic_order": "none"}, "notes_on_the_results": {"notes": ["No barrier is given, since in the learned potential PET-MAD the atoms round the interstitial rearrange too far for it to be followed from site to site, which can be a sign that the crystal itself is unstable. That rests on structures that the potential relaxed and DFT didn't."]}, "run_times": {"this_property": ["The learned potential PET-MAD, relaxations and nudged elastic bands for an interstitial's hops, unfinished (97 atoms): 4.9 h on 16 vCPUs (AMD EPYC)."]}}